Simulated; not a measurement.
{"formula": "RbYCuBr5", "space_group": "C2/c", "property": "relaxed structure and formation energy", "method": {"name": "r²SCAN+rVV10", "program": "dft"}, "notes": ["A learned potential took the relaxation's first steps, and DFT finished it. No distortion of lower symmetry was looked for, except any that an order of spins or orbitals brings, so the crystal may be unstable against one.", "The hull is built from a list of measured and predicted phases of these elements, in the same method. Most of those were relaxed by a learned potential and then loosely by DFT, which in a few left the potential's cell as it was.", "In our tests the cohesive energies of 22 transition metals missed by 0.4 eV per atom on average, and a compound carries its elements' errors in proportion.", "A label such as Br1 counts that element's sites, in the structure's order.", "The formation energy is relative to bcc Rb, hcp Y (ferromagnetic in r²SCAN+rVV10, unlike the real metal; the moments lower that metal by about 40 meV per Y atom), fcc Cu and solid Br₂.", "Our list of phases has no other structure of this formula, so none was compared.", "r²SCAN binds monovalent Cu in halides too weakly against divalent Cu and the metal, by 0.3 to 0.5 eV for each Cu atom in our tests against measurement. So it makes the real CuCl, CuBr and CuI unstable, and halides with less Cu too stable.", "r²SCAN+rVV10 puts Cu's and Ag's filled d levels too high, so such a compound's gap is typically 1 to 2 eV too narrow, and can close."], "values": {"formation_energy_eV_per_atom": -1.632, "energy_above_hull_meV_per_atom": 53, "cohesive_energy_eV_per_atom": 3.72, "band_gap_eV": 2.26, "gap_is_direct": true, "least_direct_gap_eV": 2.26, "density_g_per_cm3": 4.04, "volume_Å3_per_atom": 32.71, "magnetic_order": "none", "dimensions_of_bonding": 3, "is_polar": false, "nearest_neighbours_Å": {"Cu–Br": 2.43, "Y–Br": 2.77, "Rb–Br": 3.33}, "neighbours": {"Rb": "9 Br (5 at 3.33 to 3.36 and 4 at 3.97 to 4.16 Å) and 1 Cu at 3.92 Å", "Y": "6 Br (2 at 2.77, 2 at 2.79 and 2 at 2.81 Å) [YBr₆ octahedron, angles 85 to 95°]", "Cu": "4 Br (2 at 2.43 and 2 at 2.48 Å) [CuBr₄ tetrahedron, angles 99 to 117°]", "Br1": "2 Y at 2.77 Å (135° apart) and 1 Rb at 3.34 Å", "Br2": "1 Cu at 2.43 Å, 1 Y at 2.79 Å and 2 Rb at 3.33 and 3.97 Å", "Br3": "1 Cu at 2.48 Å, 1 Y at 2.81 Å and 2 Rb at 3.36 and 4.16 Å"}, "lowest_mixture_of_other_formulas": [{"formula": "RbY2Br7", "space_group": "Pnma", "share_of_atoms": 0.417, "formation_energy_eV_per_atom": -2.134, "structure_is_by_analogy": true}, {"formula": "Rb2YBr5", "space_group": "Pnma", "share_of_atoms": 0.333, "formation_energy_eV_per_atom": -2.122, "structure_is_by_analogy": true}, {"formula": "Cu3Br4", "space_group": "P-43m", "share_of_atoms": 0.219, "formation_energy_eV_per_atom": -0.405, "structure_is_from": "OQMD"}, {"formula": "Cu", "share_of_atoms": 0.031}], "energy_above_that_mixture_meV_per_atom": 53}, "structure": {"cell": {"a": 9.085, "b": 12.111, "c": 10.22, "beta": 111.43}, "sites": [["Rb", "4e", 0, 0.3642, 0.25], ["Y", "4a", 0, 0, 0], ["Cu", "4e", 0, 0.6875, 0.25], ["Br", "4e", 0, 0.0881, 0.25], ["Br", "8f", 0.1192, 0.2053, 0.6139], ["Br", "8f", 0.1929, 0.4199, 0.9438]], "relaxed_in": "r²SCAN+rVV10", "before_relaxation": {"source": "a calculated one from the Alexandria database", "space_group": "C2/c", "cell": {"a": 9.39, "b": 12.494, "c": 10.568, "beta": 113.14}, "sites": [["Rb", "4e", 0, 0.352, 0.25], ["Y", "4a", 0, 0, 0], ["Cu", "4e", 0, 0.6901, 0.25], ["Br", "4e", 0, 0.0782, 0.25], ["Br", "8f", 0.1068, 0.2041, 0.6104], ["Br", "8f", 0.1937, 0.4276, 0.9274]]}}, "notes_on_the_results": {"notes": ["Through its 6 Br, Y shares corners with 2 Y (Y–Br–Y 135°) and 4 Cu. Through its 4 Br, Cu shares corners with 4 Y. That count leaves out Rb.", "No moments survive from a start with parallel spins.", "The band gap is direct, at Γ."], "on_the_method": {"known_error": "On compounds with a large volume per atom in our tests, it missed measured formation enthalpies by 0.06 eV per atom and volumes by 1.7% on average. Its competing phases and elements may have used any of our builds. Put on one zero, their energies agreed within 0.13 meV per atom in nine of ten, but about one magnetic run in fifty ended in another state."}}, "run_times": {"relaxation_and_ground_state": ["The learned potential PET-MAD, first guess at the structure, which DFT may not use (16 atoms): 10 s on 4 vCPUs (AMD EPYC).", "r²SCAN+rVV10 single point, 2 runs (16 atoms): 7 s (3×3×3 k-mesh, spin-polarised) and 15 s (84 k-points) on 16 vCPUs (Intel Xeon).", "r²SCAN+rVV10 relaxation (16 atoms, 3×3×3 k-mesh, 6 steps): 13 s on 16 vCPUs (Intel Xeon).", "r²SCAN+rVV10 single point with band energies (16 atoms, 3×3×3 k-mesh, bands at 52 k-points): 10 s on 16 vCPUs (Intel Xeon).", "r²SCAN+rVV10 single point with band energies (16 atoms, 3×3×3 k-mesh, bands at 5 k-points): 21 s on 4 vCPUs (Intel Xeon).", "Together these used 14 vCPU-minutes."]}}